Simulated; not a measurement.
{"formula": "C10H22MgO2", "space_group": "C2/c", "property": "Bader charges", "method": {"name": "r²SCAN+rVV10, with Bader's analysis of the density", "program": "our DFT code", "known_error": "In our tests on over 100 crystals, our DFT code's and VASP's mean charges of an element differed by 0.01 e in the median, and by about 0.3 e at most, in perchlorates, where our DFT code's match a calculation with all the electrons."}, "notes": ["Sites are numbered by element in the order of the structure's list, and are given only where an element's atoms differ by 0.05 e or more.", "A Bader charge is not an oxidation state: in a salt it's usually smaller, and in an alloy it also counts how the atoms share the space.", "Our own script averages the atoms' charges, and gives any maximum of the density on a bond between two like atoms of a non-metal or metalloid to those atoms.", "The remaining notes are on the crystal's structure and ground state.", "The gap in r²SCAN+rVV10 is typically 20 to 30% too narrow, by our tests."], "structure": {"cell": {"a": 13.954, "b": 7.131, "c": 12.205, "beta": 110.36}, "sites": [["Mg", "4e", 0, 0.2077, 0.25], ["H", "8f", 0.068, 0.2132, 0.5961], ["H", "8f", 0.0652, 0.392, 0.8344], ["H", "8f", 0.084, 0.529, 0.6254], ["H", "8f", 0.1127, 0.1512, 0.9886], ["H", "8f", 0.1329, 0.4852, 0.4633], ["H", "8f", 0.1491, 0.0272, 0.6732], ["H", "8f", 0.1567, 0.0781, 0.4704], ["H", "8f", 0.1873, 0.3164, 0.15], ["H", "8f", 0.2125, 0.279, 0.3544], ["H", "8f", 0.1986, 0.3726, 0.8939], ["H", "8f", 0.2084, 0.5478, 0.2038], ["C", "8f", 0.082, 0.0619, 0.5976], ["C", "8f", 0.0959, -0.0011, 0.4861], ["C", "8f", 0.1349, 0.4737, 0.8776], ["C", "8f", 0.1433, 0.3577, 0.304], ["C", "8f", 0.1566, 0.4259, 0.1913], ["O", "8f", 0.0038, 0.0338, 0.3877]], "relaxed_in": "r²SCAN+rVV10", "starting_structure": "a measured one from the Crystallography Open Database"}, "values": {"mean_charges_e": {"Mg": 1.67, "H": 0.0, "C": 0.07, "O": -1.19}, "charges_of_unlike_sites_e": {"H1": 0.05, "H2": -0.03, "H3": -0.04, "H4": 0.06, "H5": -0.02, "H6": 0.08, "H7": 0.09, "H8": -0.02, "H9": -0.08, "H10": -0.05, "H11": -0.04, "C1": 0.44, "C2": 0.44, "C3": -0.03, "C4": -0.47, "C5": -0.03}, "mean_basin_volumes_Å3": {"Mg": 6.1, "H": 6.9, "C": 9.5, "O": 13.8}}, "ground_state": {"method": "r²SCAN+rVV10", "program": "our DFT code", "energy_above_hull_meV_per_atom": 246, "magnetic_order": "none"}, "notes_on_the_results": {"notes": ["The remaining notes are on the crystal's structure and ground state.", "Its volume ends 6% smaller than in the measured structure from which it began. The calculation leaves out thermal and zero-point expansion."]}, "run_times": {"this_property": ["Our DFT code, r²SCAN+rVV10 single point with Bader charges (70 atoms, 72 k-points): 19 s on 16 vCPUs (AMD EPYC)."]}}